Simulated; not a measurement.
{"formula": "CaGa2O4", "space_group": "Pna2_1", "property": "point defect", "of": {"defect": "Ga on Ca's site", "site": ["Ca", "4a", 0.1796, 0.4933, 0.0482]}, "method": {"name": "HSE06 supercell at one k-point, with the atoms held where r²SCAN left them after a search in PBEsol, and corrected for its size", "program": "VASP 6.6.1, with our DFT code for the band gap and the permittivities, and pydefect 0.10.1 for the correction", "known_error": "This sort of defect wasn't checked systematically, but donors' levels deeper than 0.1 eV were 0.3 eV from measured ones on average, and anion vacancies' 0.5 eV."}, "notes": ["Charges from +1 to −1 were calculated, in a supercell of 112 atoms whose images lie 12.0 Å apart. There, at one mean-value k-point, away from Γ, VASP relaxed twelve defect structures with PBEsol, and then, with r²SCAN, the best at each charge that the defect held. A relaxation stops, often at its first step in the second functional, once it is predicted to gain under 4 meV more in the first or 8 meV in the second, and that gain is counted. One that runs out of steps may have up to 50 meV left. The size correction (after Kumagai and Oba) uses a static permittivity of 10.7 to 12.6 by axis. Of two sites it is on the one that is lowest at a charge of +1, by 0.87 eV in PBEsol. Its other charges were started only there, and on another site its levels may differ.", "Only the nearest neighbours are listed, so longer bonds may be left out.", "The remaining notes are on the crystal's structure and ground state.", "The gap in r²SCAN is typically 20 to 30% too narrow, by our tests."], "caution": "Some of these results are doubtful; see the notes after them.", "structure": {"cell": {"a": 10.329, "b": 7.727, "c": 9.133}, "sites": [["Ca", "4a", 0.1144, 0.0027, 0], ["Ca", "4a", 0.1796, 0.4933, 0.0482], ["Ga", "4a", 0.094, 0.6853, 0.6717], ["Ga", "4a", 0.1166, 0.2838, 0.6729], ["Ga", "4a", 0.129, 0.6917, 0.3448], ["Ga", "4a", 0.1517, 0.2399, 0.3458], ["O", "4a", 0.0314, 0.4764, 0.6081], ["O", "4a", 0.0423, 0.2404, 0.8529], ["O", "4a", 0.047, 0.1729, 0.1944], ["O", "4a", 0.0921, 0.1338, 0.5157], ["O", "4a", 0.1798, 0.6578, 0.8443], ["O", "4a", 0.1974, 0.4706, 0.3193], ["O", "4a", 0.2058, 0.7455, 0.5223], ["O", "4a", 0.2037, 0.7946, 0.1789]], "relaxed_in": "r²SCAN", "starting_structure": "a measured one from the Crystallography Open Database"}, "values": {"host_band_gap_eV": 4.87, "stable_charges": null, "transition_levels": [{"charges": "+1/-1", "above_valence_band_eV": null, "below_conduction_band_eV": null}]}, "ground_state": {"method": "r²SCAN", "program": "our DFT code", "energy_above_hull_meV_per_atom": 0, "magnetic_order": "none"}, "notes_on_the_results": {"notes": ["VASP then ran HSE06 on three of the defect's structures and on the perfect cell, with the atoms held. Those are the states that were stable in r²SCAN or might become so, and the hybrid hasn't tested any other charge. The valence-band top is the perfect cell's highest level, moved by r²SCAN's step from its k-point to the true top, and the gap of 4.9 eV is HSE06's by our DFT code.", "As the Fermi level rises through the gap, the defect's charge seems to go from +1 to −1. (+1/−1) isn't settled: at a charge of 0, the study in r²SCAN, with self-interaction taken out, traps its electron, and the hybrid binds it less than that study does, and by under 0.6 eV if at all, on a structure from that study. Whatever that state's energy, the charges +1 and −1 cross 4.31 eV above the valence-band top and 0.56 eV below the conduction-band bottom, so the donor level is at least that deep. The charge of −1 may not be stable at all, since the state at a charge of 0 may lie lower.", "Counting from the valence-band top, the study from r²SCAN's energies, in the same gap, has (+1/0) at 4.11 eV; (0/−1) unsettled at 4.55 eV. That study's energy at a charge of 0 isn't plain r²SCAN's, whose self-interaction tends to spread a carrier. The trapped electron's energy is taken from its orbital, as calculated in the same structure without that carrier. Not all of that study's levels are settled.", "At a charge of +1, it has 6 O at 1.99 to 2.32 Å, where Ca had 6 O at 2.26 to 2.63 Å, and lies 0.4 Å off the site. At a charge of −1, it has 3 O at 2.15 to 2.31 Å, where Ca had 6 O at 2.26 to 2.63 Å (of which 3 O are now 2.90 to 2.97 Å away).", "With self-interaction taken out, the study in r²SCAN traps an electron 0.76 eV from the conduction-band bottom, at a charge of 0. Methods can differ by half an eV or more on such a carrier, even on one structure.", "These further numbers aren't settled. A state at a charge of 0 isn't counted, since a carrier is bound less than in r²SCAN with its self-interaction taken out. If it is counted, then by HSE06's own states, at +1, 0 and −1, the metastable (+1/0) lies 0.33 eV below the conduction-band bottom.", "The study in r²SCAN has these doubts, which the hybrid hasn't tested. A separate search, for the crystal's doping limits, found this defect lower, with a formation energy at the valence-band top of 6.08 eV at a charge of −1, though perhaps on another site. So a stable charge or a level may be missing or wrong here.", "HSE06 often makes so wide a gap too narrow, by a few tenths of an eV or, in the widest, by over 2 eV, so levels may lie further from one edge or both than is given, and one just inside the true gap may be missed."]}, "run_times": {"this_property": ["Our DFT code, r²SCAN single point (56 atoms, 3×3×3 k-mesh): 32 s on 4 vCPUs (AMD EPYC 9R05).", "Our DFT code, HSE06 single point (56 atoms, 8 k-points): 94 s on 32 vCPUs (AMD EPYC).", "Our DFT code, r²SCAN single point with band energies (56 atoms, 36 k-points, bands at 4 k-points): 30 s on 16 vCPUs (Intel Xeon).", "Our DFT code, r²SCAN DFPT Γ-point phonons, permittivity and Born charges with their ground state (56 atoms, 3×3×3 k-mesh, further k-points of its own for the field's response): 15 min on 16 vCPUs (Intel Xeon).", "pydefect, finite-size charge corrections, 16 runs: 2 to 6 s each on 4 vCPUs, summing to 44 s.", "Its runs, timed or not, include those on the perfect crystal, and the semilocal search for the defect's structures."]}}